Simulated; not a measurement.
{"material": "amorphous SiO₂/largely crystalline HfO₂ with an oxide layer of 50% Ba and 50% In, at 3.6×10¹⁴ cations/cm²", "family": "thinner and thicker dipole layers between amorphous silica and largely crystalline hafnia", "design": {"dopant": "Ba", "codopant": "In", "share": 50, "cations": 4}, "added_cations_1e14_per_cm2": {"Ba": 1.81, "In": 1.81}, "method": "Learned potentials made this structure. NEP89 quenched the two films, and PET-MAD relaxed them, and then, with every mass set to 25 u, melted the middle of the stack at 5000 K, held it at 3200 K for 4.5 ps, cooled it to 1400 K in 9 ps and then to 100 K, and relaxed it. r²SCAN at 500 eV (PAW, Γ point, dipole correction) then relaxed it for up to 12 steps, towards 0.12 eV/Å. Atoms tagged 0 stayed where the potentials put them, and those tagged 2 moved as one body. The undoped stacks' and crystalline oxides' values were calculated beforehand in the DFT code, with the same PAW files. A threshold shift is the vacuum step of a blank, which is the same stack with a layer of HfO₂, less this stack's. The blank's layer has as many cations as this one. What HSE06 adds to the blank is taken from a blank with eight. No cell was tested for whether bonds still join the silica to the hafnia.", "check_against_measurements": "At this dose the method failed its check. With La, Al and Y, mean shifts from the blank were 0.165 V off, where predicting no shift gives 0.166, though the three came out in the measured order. From the stack with no layer, which wasn't the check's zero, they were 0.05 V off. The measured values were interpolated or scaled from other doses, and the other elements and quantities are unchecked at this one. No measured shift was compared for Ba. No measured shift was compared for In.", "limits": "There is no silicon channel, gate metal or fixed charge, and the layer was put at the interface by hand. The potentials have no explicit long-range electrostatics. PET-MAD's energies favour large dipoles more than r²SCAN's do, so it probably exaggerates differences between layers. The slab's free faces can set its gap. The melt's height is fixed by an assumed volume for each oxide, which the added thickness mostly repeats.", "note": "This is one small glass. Its step scatters from glass to glass by 0.6 to 1.2 V, depending on the layer, so only the mean of many is a prediction. A state's shares are as the DFT code divides it among the atoms, and another division would give other shares.", "zero_of_the_shifts": "The blank only adds HfO₂ to HfO₂, which should shift nothing, yet its vacuum step lies 0.21 ± 0.05 V from that of the stack with no layer, for an unknown cause. So the zero of these shifts is unsure by about that much, and those from the blank were mostly more negative than the measured ones.", "threshold_shift_of_all_cells_V": {"mean": -0.468, "standard_error": 0.082, "cells": 128, "mean_from_the_stack_with_no_layer": -0.255}, "r2SCAN": {"vacuum_step_hafnia_less_silica_eV": -1.313, "slab_gap_eV": 3.204, "highest_filled_state_shares": {"O": 0.95, "Si": 0.0, "Hf": 0.0, "Ba": 0.0, "In": 0.04}, "lowest_empty_state_shares": {"O": 0.51, "Si": 0.02, "Hf": 0.07, "Ba": 0.02, "In": 0.38}, "threshold_shift_V": 0.063, "largest_force_left_eV_per_angstrom": 0.112, "dopants": {"Ba": {"effective_coordination_number": 5.35, "oxygen_bond_angstrom": 2.801, "share_of_its_oxygens_on_Si": 0.45, "share_of_its_oxygens_on_Hf": 0.64}, "In": {"effective_coordination_number": 4.26, "oxygen_bond_angstrom": 2.125, "share_of_its_oxygens_on_Si": 0.44, "share_of_its_oxygens_on_Hf": 0.67}}, "Si_O_Si_bridges": 44, "oxygens_on_one_Si": 8, "O_O_bonds": 0}, "structure_from_the_learned_potentials": {"cell_angstrom": [10.5, 10.5, 28.0], "elements": "O O Si O O O O O O Si Si Si Si O O Si O Si O O O Si Si O O Si O O Si O O O O Si O Si Si O O Si O O O O O O O O Si O O O Si O O O O Si Si Si Si O Si Si O O O O O Si O O Hf O O Hf O Hf Hf O O O Hf Hf O O Hf O Hf O Hf O O O Hf O Hf O O O O O Hf O O O O O O O O O O O O O O O O Hf O O Hf Hf O O O Hf O O Hf Hf O O O Hf O O Hf Hf O Hf Hf Hf Ba In Ba O O In O O O", "tags": "110010010100100011101110111010101001111001101001011001010110000100111010212121212121211122222212111112212222111211112111111211222211222212212122111111111", "positions_angstrom": [[4.362, 2.022, 12.942], [4.433, 8.737, 9.92], [0.344, 5.976, 6.261], [9.718, 9.804, 5.45], [4.988, 1.633, 10.283], [4.152, 6.838, 7.948], [7.251, 0.693, 5.334], [8.389, 6.881, 11.197], [0.529, 8.757, 7.568], [7.728, 0.273, 11.16], [0.458, 9.596, 8.94], [3.5, 6.407, 6.521], [4.947, 5.072, 11.452], [6.832, 5.11, 6.811], [0.654, 3.058, 7.992], [5.507, 4.121, 6.679], [7.026, 10.283, 9.803], [9.26, 8.249, 11.086], [7.772, 5.501, 9.176], [6.113, 8.684, 7.953], [2.844, 2.254, 9.02], [4.322, 2.862, 9.418], [7.957, 5.364, 10.767], [4.323, 5.068, 6.064], [0.201, 7.802, 11.719], [1.576, 8.72, 11.62], [6.576, 0.799, 12.174], [5.189, 3.599, 8.187], [1.235, 2.065, 9.087], [5.562, 2.706, 5.807], [6.615, 4.822, 11.55], [8.28, 10.356, 7.537], [0.613, 2.485, 10.541], [6.818, 10.139, 8.22], [4.544, 0.043, 5.417], [3.264, 1.703, 14.11], [4.972, 0.985, 11.788], [5.35, 7.861, 12.572], [9.609, 8.928, 9.637], [5.759, 1.071, 5.971], [3.595, 9.379, 7.568], [4.298, 5.062, 12.918], [8.7, 1.53, 10.817], [9.48, 6.137, 7.19], [4.192, 10.133, 12.09], [8.721, 3.647, 7.541], [3.735, 7.748, 5.559], [1.565, 9.413, 10.145], [0.486, 8.895, 5.934], [9.116, 4.234, 11.058], [4.795, 6.413, 10.596], [1.92, 6.02, 6.738], [4.563, 8.34, 8.372], [6.923, 1.839, 15.364], [1.916, 9.595, 5.489], [4.149, 3.988, 10.546], [0.292, 7.362, 5.364], [4.417, 7.843, 11.281], [9.685, 2.72, 11.297], [8.717, 0.44, 6.066], [3.476, 9.358, 5.94], [0.119, 4.393, 5.782], [10.071, 3.192, 6.776], [0.174, 1.912, 14.127], [9.642, 1.796, 6.064], [0.574, 0.648, 8.564], [2.8, 7.649, 11.717], [1.569, 9.579, 12.963], [9.844, 2.583, 12.906], [8.234, 5.179, 7.678], [8.507, 9.499, 11.852], [5.866, 0.78, 7.567], [6.741, 6.063, 21.14], [8.992, 9.086, 16.52], [4.992, 7.176, 20.849], [8.461, 5.03, 18.399], [6.74, 4.69, 22.612], [5.118, 4.796, 18.41], [1.494, 3.399, 22.24], [6.702, 5.877, 19.062], [3.243, 4.69, 22.61], [6.756, 0.685, 19.034], [8.493, 8.65, 22.236], [3.314, 1.622, 17.124], [1.495, 9.905, 20.653], [10.415, 0.62, 18.971], [1.322, 4.723, 18.506], [10.47, 2.774, 15.467], [3.241, 6.063, 21.137], [3.242, 9.94, 22.612], [10.242, 0.816, 21.136], [10.242, 4.693, 22.612], [3.242, 2.249, 22.666], [6.742, 7.499, 22.664], [1.453, 9.744, 18.548], [1.494, 4.654, 20.656], [10.156, 7.463, 16.792], [10.199, 8.577, 18.657], [3.613, 2.68, 15.359], [6.471, 9.324, 15.077], [6.864, 8.681, 18.403], [8.49, 4.654, 20.657], [8.493, 3.399, 22.239], [1.541, 8.518, 16.934], [10.242, 2.251, 22.664], [3.241, 7.499, 22.662], [4.992, 1.928, 20.849], [10.242, 7.502, 22.664], [1.467, 0.508, 16.796], [10.187, 0.378, 14.517], [8.792, 6.03, 16.766], [8.491, 9.904, 20.652], [3.279, 0.205, 14.798], [0.312, 7.774, 14.873], [8.555, 1.036, 17.22], [3.151, 0.5, 18.96], [8.492, 7.179, 20.848], [3.209, 5.605, 18.91], [4.708, 2.882, 17.928], [6.585, 1.86, 17.297], [3.65, 8.386, 18.303], [5.021, 0.446, 17.065], [1.439, 9.418, 14.953], [6.742, 0.814, 21.139], [10.274, 5.957, 19.026], [1.482, 5.898, 16.834], [10.242, 9.942, 22.605], [1.493, 8.65, 22.236], [4.992, 9.901, 20.655], [1.494, 1.931, 20.849], [8.53, 9.77, 18.446], [10.442, 1.955, 17.304], [4.993, 4.652, 20.654], [6.743, 2.249, 22.665], [6.743, 9.94, 22.611], [4.993, 8.647, 22.238], [7.009, 3.807, 17.602], [8.492, 1.93, 20.848], [3.242, 0.814, 21.14], [3.167, 7.072, 16.887], [1.492, 7.179, 20.847], [5.191, 9.642, 18.594], [10.241, 6.065, 21.14], [4.993, 3.398, 22.238], [1.91, 5.845, 13.588], [8.082, 10.482, 15.124], [5.937, 4.183, 14.635], [9.931, 3.57, 18.296], [1.73, 1.994, 13.629], [4.791, 9.208, 14.006], [3.188, 7.976, 15.037], [1.845, 2.909, 17.806], [4.686, 5.734, 16.693]]}, "structure_after_r2SCAN": {"cell_angstrom": [10.5, 10.5, 28.0], "elements": "O O Si O O O O O O Si Si Si Si O O Si O Si O O O Si Si O O Si O O Si O O O O Si O Si Si O O Si O O O O O O O O Si O O O Si O O O O Si Si Si Si O Si Si O O O O O Si O O Hf O O Hf O Hf Hf O O O Hf Hf O O Hf O Hf O Hf O O O Hf O Hf O O O O O Hf O O O O O O O O O O O O O O O O Hf O O Hf Hf O O O Hf O O Hf Hf O O O Hf O O Hf Hf O Hf Hf Hf Ba In Ba O O In O O O", "tags": "110010010100100011101110111010101001111001101001011001010110000100111010212121212121211122222212111112212222111211112111111211222211222212212122111111111", "positions_angstrom": [[4.725, 2.393, 12.796], [4.441, 8.78, 9.913], [0.344, 5.976, 6.261], [9.718, 9.804, 5.45], [5.172, 1.773, 10.2], [4.152, 6.838, 7.948], [7.251, 0.693, 5.334], [8.548, 6.823, 11.243], [0.529, 8.757, 7.568], [7.869, 0.276, 11.121], [0.458, 9.596, 8.94], [3.5, 6.407, 6.521], [4.95, 5.115, 11.412], [6.832, 5.11, 6.811], [0.654, 3.058, 7.992], [5.507, 4.121, 6.679], [7.092, 10.309, 9.795], [9.349, 8.245, 11.138], [7.759, 5.581, 9.152], [6.113, 8.684, 7.953], [2.9, 2.224, 8.982], [4.334, 2.908, 9.402], [7.991, 5.369, 10.724], [4.323, 5.068, 6.064], [0.303, 7.934, 11.816], [1.676, 8.837, 11.597], [6.8, 0.978, 12.111], [5.189, 3.599, 8.187], [1.286, 2.058, 9.053], [5.562, 2.706, 5.807], [6.635, 4.877, 11.519], [8.28, 10.356, 7.537], [0.751, 2.555, 10.507], [6.818, 10.139, 8.22], [4.544, 0.043, 5.417], [3.608, 2.197, 13.959], [5.215, 1.235, 11.729], [5.517, 8.047, 12.487], [9.649, 8.903, 9.668], [5.759, 1.071, 5.971], [3.595, 9.379, 7.568], [4.351, 5.236, 12.888], [8.968, 1.434, 10.809], [9.48, 6.137, 7.19], [4.393, 10.43, 12.069], [8.721, 3.647, 7.541], [3.735, 7.748, 5.559], [1.626, 9.382, 10.068], [0.486, 8.895, 5.934], [9.091, 4.173, 10.894], [4.839, 6.468, 10.571], [1.92, 6.02, 6.738], [4.563, 8.34, 8.372], [7.416, 2.498, 15.217], [1.916, 9.595, 5.489], [4.118, 4.049, 10.518], [0.292, 7.362, 5.364], [4.499, 7.892, 11.275], [9.811, 2.751, 11.23], [8.717, 0.44, 6.066], [3.476, 9.358, 5.94], [0.119, 4.393, 5.782], [10.071, 3.192, 6.776], [0.561, 2.403, 14.015], [9.642, 1.796, 6.064], [0.574, 0.648, 8.564], [2.906, 7.783, 11.798], [1.734, 9.911, 12.775], [10.043, 2.827, 12.831], [8.234, 5.179, 7.678], [8.54, 9.475, 11.862], [5.866, 0.78, 7.567], [7.277, 6.922, 21.005], [9.401, 9.772, 16.473], [5.528, 8.035, 20.714], [8.972, 5.781, 18.278], [7.275, 5.549, 22.477], [5.658, 5.602, 18.266], [2.029, 4.258, 22.105], [7.236, 6.685, 18.923], [3.778, 5.549, 22.476], [7.271, 1.537, 18.902], [9.028, 9.508, 22.101], [3.81, 2.404, 17.019], [2.03, 10.763, 20.518], [10.928, 1.463, 18.863], [1.836, 5.493, 18.395], [10.946, 3.434, 15.256], [3.776, 6.922, 21.003], [3.777, 10.799, 22.477], [10.778, 1.675, 21.001], [10.778, 5.551, 22.478], [3.778, 3.108, 22.532], [7.278, 8.358, 22.53], [1.974, 10.537, 18.417], [2.029, 5.513, 20.521], [10.611, 8.192, 16.798], [10.713, 9.429, 18.598], [3.962, 3.249, 15.15], [6.882, 9.832, 14.867], [7.352, 9.526, 18.349], [9.026, 5.513, 20.522], [9.028, 4.258, 22.105], [2.003, 9.246, 16.835], [10.778, 3.11, 22.529], [3.777, 8.358, 22.528], [5.528, 2.787, 20.715], [10.778, 8.361, 22.529], [1.974, 1.303, 16.757], [10.65, 0.902, 14.541], [9.294, 6.732, 16.634], [9.026, 10.763, 20.517], [3.608, 0.714, 14.641], [0.72, 8.312, 14.867], [9.075, 1.805, 17.087], [3.701, 1.323, 18.85], [9.027, 8.038, 20.714], [3.737, 6.437, 18.772], [5.218, 3.714, 17.688], [7.097, 2.638, 17.145], [4.133, 9.226, 18.17], [5.534, 1.236, 16.917], [1.841, 9.949, 14.755], [7.277, 1.672, 21.004], [10.796, 6.801, 18.851], [2.011, 6.587, 16.705], [10.777, 10.801, 22.471], [2.029, 9.508, 22.101], [5.527, 10.76, 20.52], [2.029, 2.79, 20.714], [9.034, 10.595, 18.355], [10.956, 2.722, 17.169], [5.529, 5.511, 20.519], [7.278, 3.108, 22.531], [7.278, 10.799, 22.476], [5.528, 9.506, 22.103], [7.524, 4.578, 17.491], [9.027, 2.789, 20.713], [3.777, 1.672, 21.005], [3.653, 7.816, 16.815], [2.027, 8.038, 20.712], [5.674, 10.475, 18.476], [10.777, 6.923, 21.005], [5.529, 4.257, 22.103], [2.074, 6.12, 13.884], [8.433, 11.066, 15.043], [6.265, 4.864, 14.469], [10.473, 4.362, 18.166], [2.083, 2.492, 13.427], [5.187, 9.577, 13.84], [3.594, 8.523, 14.92], [2.358, 3.715, 17.657], [5.209, 6.519, 16.559]]}, "run_times": ["melt and quench of 2 cells with the learned potential PET-MAD, 64 runs (153 atoms): 2,117 to 4,718 s each on 4 vCPUs (AMD EPYC, Intel Xeon).", "r²SCAN relaxation, 128 runs (153 atoms): 93 to 873 s each on 16 vCPUs (AMD EPYC, Intel Xeon).", "HSE06 single point, 4 runs (153 atoms): 339 to 853 s each on 16 vCPUs (AMD EPYC, Intel Xeon)."]}